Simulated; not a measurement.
{"formula": "Ac3Al4Sn2", "space_group": "C2/m", "property": "orbital make-up of the electronic states", "method": {"name": "r²SCAN, with Löwdin's projections of the states", "program": "our DFT code", "known_error": "In our tests on 61 crystals, our DFT code and VASP agreed within 0.05 eV on a centre and 1 point on a share nine times in ten, but another choice of orbitals often changes a share by 10 to 60% of itself, and typically moves a centre by 0.1 eV, or by 0.3 for an early metal's d and 0.7 for a metal's p."}, "notes": ["Our DFT code projects the states on free atoms' orbitals, made orthogonal by Löwdin's method, and our own script averages over energy, so counts and shares are approximate.", "A shell's centre is the mean energy of the middle 80% of its filled states, over all its element's atoms, and its marks are the means around their 10% and 90% points. Its count includes its share of the bonds, so a formally empty shell has one too.", "Energies are from the Fermi level, and states are counted down to −12 eV, or −17 for Ac 6d, Al 3p, Sn 5s and Sn 5p. A shell may have gaps between its marks, so its centre is a mean and needn't be a level. Weight in a distant band can pull a mark far out, and the centre too.", "Densities of states are of both spins, and are converged to about 5%, except beside narrow peaks and in dips. Those at the Fermi level are averaged over about 0.1 eV, so beside a steep edge they take in its tail.", "The rest of the states lies in shells that aren't named, such as most elements' outer s, or in no orbital, as between the atoms. Most metals' empty p shells aren't projected on, so their neighbours' counts and shares take in part of that weight.", "The d shell of Ac is wide enough to take in part of the neighbours' states, so its weight in the filled states and at the Fermi level can be too high.", "The f shell of Ac is empty in the free atom, so its count is mixed in from other states, and its weight in the filled states and at the Fermi level depends much on the projection.", "These states are calculated without spin–orbit coupling, which would split Sn 5p."], "structure": {"cell": {"a": 12.41, "b": 4.564, "c": 9.242, "beta": 98.75}, "sites": [["Ac", "2a", 0, 0, 0], ["Ac", "4i", 0.3351, 0, 0.3304], ["Al", "4i", 0.0491, 0, 0.3901], ["Al", "4i", 0.2714, 0, 0.949], ["Sn", "4i", 0.3852, 0, 0.7216]], "relaxed_in": "r²SCAN", "starting_structure": "a calculated one from the Alexandria database"}, "values": {"filled_shells": {"Ac 6d": {"electrons_per_atom": 2.2, "centre_eV": -2.01, "lower_mark_eV": -6.8, "upper_mark_eV": -0.3}, "Ac 5f": {"electrons_per_atom": 0.3, "centre_eV": -3.03, "lower_mark_eV": -7.1, "upper_mark_eV": -0.5}, "Al 3p": {"electrons_per_atom": 2.2, "centre_eV": -2.77, "lower_mark_eV": -8.5, "upper_mark_eV": -0.8}, "Sn 5s": {"electrons_per_atom": 1.2, "centre_eV": -8.19, "lower_mark_eV": -9.1, "upper_mark_eV": -4.7}, "Sn 5p": {"electrons_per_atom": 2.8, "centre_eV": -2.89, "lower_mark_eV": -6.6, "upper_mark_eV": -1.3}}, "states_at_the_fermi_level_per_eV_per_atom": 0.32, "mean_states_per_eV_per_atom_in_ranges_from_the_fermi_level": {"−1.5 to 0 eV": 0.55, "−0.3 to 0 eV": 0.41, "0 to 0.3 eV": 0.26, "0 to 1.5 eV": 0.48}, "shares_at_the_fermi_level_percent": {"Ac 6d": 62, "Al 3p": 20, "Sn 5p": 6, "Ac 5f": 6, "Sn 5s": 1, "the rest": 5}, "states_at_the_fermi_level_per_eV_per_atom_of_its_element": {"Ac 6d": 0.6, "Ac 5f": 0.06, "Al 3p": 0.14, "Sn 5s": 0.012, "Sn 5p": 0.093}}, "ground_state": {"method": "r²SCAN", "program": "our DFT code", "energy_above_hull_meV_per_atom": 0, "magnetic_order": "none"}, "notes_on_the_results": {"notes": ["Within 1.5 eV of the Fermi level the density of states, per eV and atom and averaged over about 0.1 eV, is highest (0.77) at +0.90 eV. Within 1.5 eV of the Fermi level it is lowest (0.23) at +0.25 eV."]}, "run_times": {"this_property": ["Our DFT code, r²SCAN single point with density of states (9 atoms, 256 k-points, 1,800-point k-mesh for the density of states): 80 s on 16 vCPUs (Intel Xeon)."]}}